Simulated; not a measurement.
{"formula": "Li2In2SiSe6", "space_group": "Cc", "property": "point defect", "of": {"defect": "In on Li's site", "site": ["Li", "4a", 0.2102, 0.3007, 0.6654]}, "method": {"name": "HSE06 supercell at one k-point, with the atoms held where r²SCAN+rVV10 left them after a search in PBEsol, and corrected for its size", "program": "VASP 6.6.1, with our DFT code for the band gap and the permittivities, and pydefect 0.10.1 for the correction"}, "notes": ["Charges from +2 to 0 were calculated, in a supercell of 66 atoms whose images lie 12.6 Å apart. There, at one mean-value k-point, away from Γ, VASP relaxed twelve defect structures with PBEsol, and then, with r²SCAN+rVV10, the best at each charge that the defect held. A relaxation stops, often at its first step in the second functional, once it is predicted to gain under 4 meV more in the first or 8 meV in the second, and that gain is counted. One that runs out of steps may have up to 50 meV left. The size correction (after Kumagai and Oba) uses a static permittivity of 8.8 to 10.7 by axis. Of two sites it is on the one that is lowest at a charge of +2, by 0.02 eV in PBEsol. Its other charges were started only there, and on another site its levels may differ.", "Only the nearest neighbours are listed, so longer bonds may be left out.", "The remaining notes are on the crystal's structure and ground state.", "The gap in r²SCAN+rVV10 is typically 20 to 30% too narrow, by our tests."], "caution": "Some of these results are doubtful; see the notes after them.", "structure": {"cell": {"a": 12.67, "b": 7.368, "c": 12.614, "beta": 109.92}, "sites": [["Li", "4a", 0, 0.1016, 0], ["Li", "4a", 0.2102, 0.3007, 0.6654], ["In", "4a", 0.0222, 0.4035, 0.3127], ["In", "4a", 0.3441, 0.0674, 0.0095], ["Si", "4a", 0.2749, 0.2328, 0.2516], ["Se", "4a", 0.0178, 0.2544, 0.4978], ["Se", "4a", 0.1979, 0.2638, 0.0627], ["Se", "4a", 0.2044, 0.0191, 0.8029], ["Se", "4a", 0.2305, 0.4795, 0.335], ["Se", "4a", 0.3959, 0.2364, 0.6222], ["Se", "4a", 0.4635, 0.2485, 0.3021]], "relaxed_in": "r²SCAN+rVV10", "starting_structure": "a measured one from the Crystallography Open Database"}, "values": {"host_band_gap_eV": 2.46, "stable_charges": [2, 1, 0], "further_charges_may_be_stable": true, "transition_levels": [{"charges": "+2/+1", "above_valence_band_eV": 1.58, "below_conduction_band_eV": 0.87}, {"charges": "+1/0", "above_valence_band_eV": 1.63, "below_conduction_band_eV": 0.83}]}, "ground_state": {"method": "r²SCAN+rVV10", "program": "our DFT code", "energy_above_hull_meV_per_atom": 0, "magnetic_order": "none"}, "notes_on_the_results": {"notes": ["VASP then ran HSE06 on three of the defect's structures and on the perfect cell, with the atoms held. Those are the states that were stable in r²SCAN or might become so, and the hybrid hasn't tested any other charge. The valence-band top is the perfect cell's highest level, moved by r²SCAN's step from its k-point to the true top, and the gap of 2.5 eV is HSE06's by our DFT code.", "As the Fermi level rises through the gap, the defect's charge goes from +2 to +1, then 0. (+2/+1) lies 1.58 eV above the valence-band top and 0.87 eV below the conduction-band bottom. (+1/0) lies 1.63 eV above the valence-band top and 0.83 eV below the conduction-band bottom. No negative state was found to be stable in the gap.", "Counting from the valence-band top, the study from r²SCAN+rVV10's energies, in the same gap, has (+2/+1) at 1.49 eV; (+1/0) at 1.65 eV.", "At a charge of +2, it has 4 Se at 2.63 to 2.73 Å, where Li had 4 Se at 2.62 to 2.72 Å. At a charge of +1, with one unpaired electron and 41% of the atoms' spin on one In, it has 5 Se at 2.81 to 3.19 Å, where Li had 4 Se at 2.62 to 2.72 Å. At a charge of 0, it has 5 Se at 3.01 to 3.20 Å and 1 Si at 3.63 Å, where Li had 4 Se at 2.62 to 2.72 Å and 1 Si at 3.61 Å, and lies 0.4 Å off the site.", "No run was made at a negative charge, since the search stops where PBEsol shows no level of the defect's own for more electrons, so such a state isn't ruled out.", "The charge +1 is stable by only 0.02 eV, which is within this method's error, so it may not be stable at all. HSE06 often makes so wide a gap too narrow, by a few tenths of an eV or, in the widest, by over 2 eV, so levels may lie further from one edge or both than is given, and one just inside the true gap may be missed."], "on_the_method": {"known_error": "This sort of defect wasn't checked systematically, but donors' levels deeper than 0.1 eV were 0.3 eV from measured ones on average, and anion vacancies' 0.5 eV."}}, "run_times": {"this_property": ["Our DFT code, r²SCAN single point (22 atoms, 24 k-points): 23 s on 4 vCPUs (AMD EPYC).", "Our DFT code, r²SCAN single point (22 atoms, 75 k-points): 15 s on 16 vCPUs (AMD EPYC).", "Our DFT code, r²SCAN single point with band energies (22 atoms, 24 k-points, bands at 54 k-points): 36 s on 16 vCPUs (Intel Xeon).", "Our DFT code, r²SCAN single point with band energies (22 atoms, 24 k-points, bands at 5 k-points): 22 s on 4 vCPUs (AMD EPYC).", "Our DFT code, HSE06 single point (22 atoms, 24 k-points): 2.8 min on 32 vCPUs (Intel Xeon).", "Our DFT code, r²SCAN single point with band energies (22 atoms, 32 k-points, bands at 4 k-points): 57 s on 4 vCPUs (Intel Xeon).", "Our DFT code, r²SCAN DFPT Γ-point phonons, permittivity and Born charges with their ground state (22 atoms, 30 k-points, further k-points of its own for the field's response): 7.0 min on 16 vCPUs (Intel Xeon).", "pydefect, finite-size charge corrections, 11 runs: 2 s each on 4 vCPUs (Intel Xeon), summing to 22 s.", "Its runs, timed or not, include those on the perfect crystal, and the semilocal search for the defect's structures."]}}